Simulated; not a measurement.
{"formula": "AgGaSn", "space_group": "Imm2", "property": "Mössbauer parameters", "of": {"nucleus": "119Sn"}, "method": {"name": "r²SCAN", "program": "dft", "known_error": "In our tests its isomer shifts missed 27 measured ones by 0.12 mm/s on average, and its splittings were typically a quarter off, and too large for tin(II)."}, "notes": ["The parameters are for atoms at rest. Velocities are for the γ ray of 23.87 keV. The splitting has the sign of eQVzz, for the excited level's tabulated quadrupole moment Q of −132 mb (Stone, IAEA, INDC(NDS)-0833, 2021).", "The isomer shift is against CaSnO₃ or SnO₂, from the density at the nucleus by a straight line that is fitted to the measured shifts of 27 sites. How well it ranks similar crystals hasn't been tested.", "Spin–orbit coupling is left out, which can move the gradients at and beside Sn. In our tests it moved some heavy elements' by next to nothing, and Bi's in Bi₂Se₃ by over half.", "The remaining notes are on the crystal's structure and ground state.", "r²SCAN puts grey tin, the reference for Sn, about 0.1 eV per atom too far below white tin, the metal (against the real difference in Mehl et al., arXiv:2010.07168). So a metal's formation energy can be about 0.1 eV too high for each Sn atom, as our fit to measured intermetallics also finds, with a wide scatter. That changes its energy above the hull only where elemental Sn is a competing phase."], "values": {"sites": {"Sn": {"isomer_shift_mm_per_s": 2.44, "quadrupole_splitting_mm_per_s": -0.44, "Vzz_1e21_V_per_m2": 4.95, "asymmetry": 0.67, "Vzz_axis": "at 90° to its shortest bond (to Ga)"}}}, "structure": {"cell": {"a": 4.449, "b": 12.093, "c": 4.85}, "sites": [["Ag", "2a", 0, 0, 0], ["Ag", "2b", 0, 0.5, 0.1516], ["Ga", "4d", 0, 0.127, 0.5121], ["Sn", "4d", 0, 0.3483, 0.6445]], "relaxed_in": "r²SCAN", "starting_structure": "a calculated one from the Alexandria database"}, "ground_state": {"method": "r²SCAN", "program": "dft", "energy_above_hull_meV_per_atom": 98, "magnetic_order": "none"}, "notes_on_the_results": {"notes": ["By Löwdin's projections, Sn's valence shell holds 1.48 s and 2.53 p electrons, of which the p orbital along the axis of Vzz holds 0.83 electrons, and the two across it 0.85 each on average. These counts move charge from anions to cations, so they compare only between sites with like neighbours, and to about 0.03 electron. In our tests an imbalance of under 0.2 electron followed the gradient poorly. In a few test crystals an s electron was worth about +3.6 mm/s of shift, and a p electron −0.4."]}, "run_times": {"this_property": ["r²SCAN single point with electric field gradients, 2 runs (6 atoms): 21 s (1,536 k-points) and 40 s (3,087 k-points) on 16 vCPUs (Intel Xeon).", "r²SCAN single point (6 atoms, 800 k-points): 71 s on 4 vCPUs (Intel Xeon).", "Together these used 21 vCPU-minutes."]}}